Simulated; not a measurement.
{"formula": "Ca4P6O19", "space_group": "P-1", "property": "Bader charges", "method": {"name": "r²SCAN, with Bader's analysis of the density", "program": "our DFT code", "known_error": "In our tests on over 100 crystals, our DFT code's and VASP's mean charges of an element differed by 0.01 e in the median, and by about 0.3 e at most, in perchlorates, where our DFT code's match a calculation with all the electrons."}, "notes": ["Sites are numbered by element in the order of the structure's list, and are given only where an element's atoms differ by 0.05 e or more.", "A Bader charge is not an oxidation state: in a salt it's usually smaller, and in an alloy it also counts how the atoms share the space.", "Our own script averages the atoms' charges, and gives any maximum of the density on a bond between two like atoms of a non-metal or metalloid to those atoms.", "The remaining notes are on the crystal's structure and ground state.", "The gap in r²SCAN is typically 20 to 30% too narrow, by our tests."], "values": {"mean_charges_e": {"Ca": 1.68, "P": 3.88, "O": -1.58}, "charges_of_unlike_sites_e": {"O1": -1.58, "O2": -1.58, "O3": -1.56, "O4": -1.58, "O5": -1.56, "O6": -1.56, "O7": -1.58, "O8": -1.57, "O9": -1.62, "O10": -1.58, "O11": -1.61, "O12": -1.56, "O13": -1.55, "O14": -1.57, "O15": -1.61, "O16": -1.61, "O17": -1.55, "O18": -1.57, "O19": -1.61}, "mean_basin_volumes_Å3": {"Ca": 12.1, "P": 2.8, "O": 16.0}}, "structure": {"cell": {"a": 6.872, "b": 9.173, "c": 12.82, "alpha": 109.59, "beta": 99.91, "gamma": 91.63}, "sites": [["Ca", "2i", 0.0264, 0.1837, 0.1478], ["Ca", "2i", 0.0986, 0.6484, 0.3338], ["Ca", "2i", 0.1878, 0.0094, 0.6348], ["Ca", "2i", 0.3537, 0.8716, 0.1223], ["P", "2i", 0.125, 0.1875, 0.88], ["P", "2i", 0.2049, 0.6307, 0.6212], ["P", "2i", 0.2728, 0.0526, 0.3754], ["P", "2i", 0.2857, 0.4621, 0.0923], ["P", "2i", 0.3733, 0.3314, 0.5833], ["P", "2i", 0.465, 0.759, 0.8496], ["O", "2i", 0.0023, 0.1172, 0.9436], ["O", "2i", 0.0061, 0.7753, 0.2126], ["O", "2i", 0.0496, 0.5941, 0.6795], ["O", "2i", 0.1113, 0.0958, 0.2973], ["O", "2i", 0.1286, 0.4324, 0.1523], ["O", "2i", 0.1601, 0.7245, 0.5462], ["O", "2i", 0.1792, 0.9681, 0.4417], ["O", "2i", 0.2197, 0.2677, 0.6307], ["O", "2i", 0.2404, 0.35, 0.9652], ["O", "2i", 0.2891, 0.0892, 0.8369], ["O", "2i", 0.2887, 0.477, 0.5504], ["O", "2i", 0.3066, 0.8138, 0.9163], ["O", "2i", 0.3355, 0.6204, 0.0943], ["O", "2i", 0.3502, 0.1336, 0.1202], ["O", "2i", 0.3892, 0.2156, 0.4635], ["O", "2i", 0.3902, 0.7255, 0.7181], ["O", "2i", 0.4241, 0.6185, 0.3492], ["O", "2i", 0.4378, 0.9725, 0.3201], ["O", "2i", 0.4901, 0.4047, 0.1422]], "relaxed_in": "r²SCAN", "starting_structure": "a calculated one from the Materials Project"}, "ground_state": {"method": "r²SCAN", "program": "our DFT code", "energy_above_hull_meV_per_atom": 1, "magnetic_order": "none"}, "run_times": {"this_property": ["Our DFT code, r²SCAN single point with Bader charges (58 atoms, 60 k-points): 65 s on 16 vCPUs (AMD EPYC)."]}}